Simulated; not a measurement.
{"formula": "Mg3Pd2In9", "space_group": "Immm", "property": "optical response and colour of a metal", "method": {"name": "r²SCAN", "program": "dft", "known_error": "In our tests on 21 metals, its reflectance near 633 nm missed the measured one by 4 percentage points in the median, but by 19 to 28 in copper, TiN and AuAl₂, and in an earlier test by 38 in VN."}, "notes": ["The spectrum is that of independent particles, without local fields or spin–orbit coupling. The free electrons' damping isn't calculated, but taken as 0.1 eV. The transitions between bands are smeared by 0.1 eV, and their lifetimes, which would smooth peaks and dips, are left out.", "A reflectance is a flat surface's at normal incidence, and the colour is that of its mirror reflection in daylight. They and ε are means over polarisations. The film is free-standing and has that mean ε, and the sunlight is AM1.5G. The sphere is far smaller than the wavelength, and a value for a range is a mean over photon energy.", "The lowest plasmon is taken as the first energy at which ε₁ rises through zero with an ε₂ under 2, or under 5 if that zero is sharp. The strongest peak of energy loss can lie far higher. Over 8 eV ε₁ often grazes zero, so the plasmon can be many eV wide, and another zero could have counted. Its energy hasn't been tested against measurement."], "structure": {"cell": {"a": 4.463, "b": 11.15, "c": 12.809}, "sites": [["Mg", "2a", 0, 0, 0], ["Mg", "4i", 0, 0, 0.3227], ["Pd", "4h", 0, 0.1605, 0.5], ["In", "2d", 0.5, 0, 0.5], ["In", "8l", 0, 0.2936, 0.1418], ["In", "8l", 0, 0.3717, 0.3647]], "relaxed_in": "r²SCAN", "starting_structure": "a guess, made by putting other elements into a known structure and scaling its cell"}, "values": {"unscreened_plasma_energy_of_free_electrons_eV": 5.4, "least_unscreened_plasma_energy_over_polarisations_eV": 5.03, "polarisation_of_plasmon_and_onset": "along a", "lowest_plasmon_eV": 11.77, "interband_onset_eV": null, "reflectance_percent": {"450 nm": 74, "550 nm": 73, "633 nm": 72, "650 nm": 73}, "permittivity_at_633_nm": {"ε1": -18, "ε2": 25}, "interband_ε2": {"0.5 eV": 95, "0.75 eV": 77, "1 eV": 69, "1.25 eV": 51, "1.5 eV": 36, "2 eV": 25, "3 eV": 10, "5 eV": 3.5}, "plasmonic_quality_−ε1/ε2_at_633_nm": 0.72, "colour_CIELAB": {"L*": 88, "a*": 0, "b*": -1, "C*": 1}, "sunlight_absorbed_by_an_opaque_piece_percent": 25, "daylight_through_a_10_nm_film_percent": 16, "width_of_hyperbolic_range_eV": 0.0, "absorption_of_a_small_sphere_in_water_um2_per_um3": {"400 to 700 nm": 10, "700 to 1350 nm": 2.8}, "mean_interband_ε2_from_800_to_2500_nm": 64}, "ground_state": {"method": "r²SCAN", "program": "dft", "energy_above_hull_meV_per_atom": 101, "magnetic_order": "none"}, "notes_on_the_results": {"notes": ["The free electrons' plasma energy is 5.40 eV (5.9 along a, 5.0 along b and 5.3 along c). The plasmon is given for light polarised along a, where the crystal conducts best. With the transitions between bands, the lowest plasmon lies at 11.77 eV, where that polarisation's ε₁ rises through zero and ε₂, with the free electrons' part, is 0.38.", "For light polarised along a, the ε₂ of the transitions between bands is already over 1 at 0.3 eV, the lowest energy that is looked at, so no onset is given. A clear window, in which it stays under 1 just above the plasmon, is looked for only where the plasmon lies under 5 eV.", "At 633 nm, by axis, ε is −9.5 + 29i along a, −29 + 24i along b and −16 + 23i along c. Depending on the polarisation, it reflects 66% along a, 81% along b and 71% along c, a contrast of 15 points.", "The absorption of a small sphere of it in water has no strong, clear peak between 0.5 and 5 eV, but rises to 128 μm² per μm³ by 5 eV. The sphere's plasmon needs ε₁ near −3.5 and a small ε₂.", "From 0.78 eV to 0.84 eV, ε₁ is negative for one polarisation and positive for another. But to count as hyperbolic it has to be larger in size than ε₂ in both, and no such range is 0.05 eV wide. Within that stretch it comes nearest at 0.80 eV, where ε is −36 + 45i along a, 1.1 + 102i along b and −54 + 91i along c."]}, "run_times": {"this_property": ["r²SCAN single point with independent-particle optics (14 atoms, 192 k-points, 194 bands, k·p interpolation between the k-points): 4.7 min on 4 vCPUs (Intel Xeon)."]}}